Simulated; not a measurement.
{"formula": "LiSbF4", "space_group": "P2_13", "property": "shifts of the vibrations at Γ with pressure", "method": {"name": "harmonic modes at Γ, from force constants by perturbation theory in r²SCAN, in cells with 2% less and more volume, with the shape and atoms relaxed", "program": "The DFT code, with our own scripts for the modes and their slopes", "known_error": "In our tests on 14 insulators without moments, half of 62 measured slopes, all under 10 cm⁻¹ per GPa, were met within 0.4, and nine in ten within 1.1."}, "notes": ["A Grüneisen parameter is −d ln ν/d ln V, and a slope is that times the frequency over the bulk modulus, both at zero pressure and 0 K.", "Under 50 cm⁻¹ neither a Grüneisen parameter nor a slope counts as a value, since a small error in the forces can change them much.", "In our tests, two codes' Grüneisen parameters differed by up to 0.15 for lines above 170 cm⁻¹, and mostly by up to 0.4 for those from 90 to 150, and none under 90 was compared. For a line near 90 cm⁻¹ that pressure softens fast, they were −5.9 and −4.4.", "Polar modes are taken at their transverse frequencies.", "Wavevectors q are in the reciprocal axes of the conventional cell.", "The values leave out spin–orbit coupling.", "The remaining notes are on the crystal's structure and ground state.", "The gap of a halide in r²SCAN is typically 25 to 35% too narrow, by our tests."], "caution": "Some of these results are doubtful; see the notes after them.", "structure": {"cell": {"a": 6.845}, "sites": [["Li", "4a", 0.0837, 0.0837, 0.0837], ["Sb", "4a", 0.3999, 0.3999, 0.3999], ["F", "4a", 0.928, 0.928, 0.928], ["F", "12b", 0.039, 0.6252, 0.1806]], "relaxed_in": "r²SCAN", "starting_structure": "a calculated one from the Materials Project"}, "values": {"highest_mode_slope_cm-1_per_GPa": 7.2, "highest_mode_gruneisen_parameter": 0.46, "least_gruneisen_parameter_of_modes_from_50_cm-1": 0.15, "modes": [{"frequency_cm-1": 35, "symmetry": "E", "allowed_in": "Raman", "gruneisen_parameter": null, "slope_cm-1_per_GPa": null, "kinetic_energy_and_motion": "Sb 70%, F 29%"}, {"frequency_cm-1": 37, "symmetry": "T", "allowed_in": "Raman and infrared", "gruneisen_parameter": null, "slope_cm-1_per_GPa": null, "kinetic_energy_and_motion": "F 54%, Sb 45%"}, {"frequency_cm-1": 73, "symmetry": "T", "allowed_in": "Raman and infrared", "gruneisen_parameter": 2.4, "slope_cm-1_per_GPa": 4.7, "kinetic_energy_and_motion": "Sb 52%, F 48%"}, {"frequency_cm-1": 84, "symmetry": "E", "allowed_in": "Raman", "gruneisen_parameter": 2.5, "slope_cm-1_per_GPa": 5.6, "kinetic_energy_and_motion": "F 91%"}, {"frequency_cm-1": 101, "symmetry": "A", "allowed_in": "Raman", "gruneisen_parameter": 1.3, "slope_cm-1_per_GPa": 3.6, "kinetic_energy_and_motion": "Sb 71%, F 26%"}, {"frequency_cm-1": 107, "symmetry": "T", "allowed_in": "Raman and infrared", "gruneisen_parameter": 1.2, "slope_cm-1_per_GPa": 3.6, "kinetic_energy_and_motion": "F 91%"}, {"frequency_cm-1": 120, "symmetry": "A", "allowed_in": "Raman", "gruneisen_parameter": 0.8, "slope_cm-1_per_GPa": 2.7, "kinetic_energy_and_motion": "F 99%"}, {"frequency_cm-1": 120, "symmetry": "T", "allowed_in": "Raman and infrared", "gruneisen_parameter": 1.3, "slope_cm-1_per_GPa": 4.3, "kinetic_energy_and_motion": "F 69%, Sb 28%"}, {"frequency_cm-1": 124, "symmetry": "T", "allowed_in": "Raman and infrared", "gruneisen_parameter": 0.7, "slope_cm-1_per_GPa": 2.5, "kinetic_energy_and_motion": "F 83%"}, {"frequency_cm-1": 142, "symmetry": "E", "allowed_in": "Raman", "gruneisen_parameter": 1.2, "slope_cm-1_per_GPa": 4.8, "kinetic_energy_and_motion": "F 89%"}, {"frequency_cm-1": 166, "symmetry": "T", "allowed_in": "Raman and infrared", "gruneisen_parameter": 1.8, "slope_cm-1_per_GPa": 8.0, "kinetic_energy_and_motion": "F 80%, Sb 17%"}, {"frequency_cm-1": 200, "symmetry": "T", "allowed_in": "Raman and infrared", "gruneisen_parameter": 1.39, "slope_cm-1_per_GPa": 7.5, "kinetic_energy_and_motion": "F 84%"}, {"frequency_cm-1": 227, "symmetry": "T", "allowed_in": "Raman and infrared", "gruneisen_parameter": 0.99, "slope_cm-1_per_GPa": 6.1, "kinetic_energy_and_motion": "F 83%, Sb 16%"}, {"frequency_cm-1": 235, "symmetry": "E", "allowed_in": "Raman", "gruneisen_parameter": 0.84, "slope_cm-1_per_GPa": 5.3, "kinetic_energy_and_motion": "F 96%"}, {"frequency_cm-1": 235, "symmetry": "T", "allowed_in": "Raman and infrared", "gruneisen_parameter": 0.78, "slope_cm-1_per_GPa": 5.0, "kinetic_energy_and_motion": "F 92%"}, {"frequency_cm-1": 237, "symmetry": "A", "allowed_in": "Raman", "gruneisen_parameter": 0.66, "slope_cm-1_per_GPa": 4.2, "kinetic_energy_and_motion": "F 74%, Sb 17%"}, {"frequency_cm-1": 269, "symmetry": "T", "allowed_in": "Raman and infrared", "gruneisen_parameter": 0.66, "slope_cm-1_per_GPa": 4.8, "kinetic_energy_and_motion": "F 92%"}, {"frequency_cm-1": 272, "symmetry": "A", "allowed_in": "Raman", "gruneisen_parameter": 0.88, "slope_cm-1_per_GPa": 6.5, "kinetic_energy_and_motion": "F 95%"}, {"frequency_cm-1": 289, "symmetry": "T", "allowed_in": "Raman and infrared", "gruneisen_parameter": 1.0, "slope_cm-1_per_GPa": 7.8, "kinetic_energy_and_motion": "F 95%"}, {"frequency_cm-1": 420, "symmetry": "E", "allowed_in": "Raman", "gruneisen_parameter": 0.56, "slope_cm-1_per_GPa": 6.4, "kinetic_energy_and_motion": "Li 71%, F 21%"}, {"frequency_cm-1": 422, "symmetry": "T", "allowed_in": "Raman and infrared", "gruneisen_parameter": 0.85, "slope_cm-1_per_GPa": 9.7, "kinetic_energy_and_motion": "Li 79%; stretches Li–F"}, {"frequency_cm-1": 442, "symmetry": "T", "allowed_in": "Raman and infrared", "gruneisen_parameter": 0.62, "slope_cm-1_per_GPa": 7.4, "kinetic_energy_and_motion": "Li 71%, F 21%"}, {"frequency_cm-1": 476, "symmetry": "A", "allowed_in": "Raman", "gruneisen_parameter": 0.64, "slope_cm-1_per_GPa": 8.3, "kinetic_energy_and_motion": "Li 82%, F 17%; stretches Li–F"}, {"frequency_cm-1": 489, "symmetry": "T", "allowed_in": "Raman and infrared", "gruneisen_parameter": 0.67, "slope_cm-1_per_GPa": 8.9, "kinetic_energy_and_motion": "Li 80%, F 18%; stretches Li–F"}, {"frequency_cm-1": 520, "symmetry": "T", "allowed_in": "Raman and infrared", "gruneisen_parameter": 0.81, "slope_cm-1_per_GPa": 11.4, "kinetic_energy_and_motion": "F 75%, Li 22%; stretches Li–F"}, {"frequency_cm-1": 520, "symmetry": "E", "allowed_in": "Raman", "gruneisen_parameter": 0.82, "slope_cm-1_per_GPa": 11.6, "kinetic_energy_and_motion": "F 74%, Li 22%; stretches Li–F"}, {"frequency_cm-1": 531, "symmetry": "T", "allowed_in": "Raman and infrared", "gruneisen_parameter": 0.3, "slope_cm-1_per_GPa": 4.4, "kinetic_energy_and_motion": "F 88%"}, {"frequency_cm-1": 568, "symmetry": "A", "allowed_in": "Raman", "gruneisen_parameter": 0.15, "slope_cm-1_per_GPa": 2.3, "kinetic_energy_and_motion": "F 89%"}, {"frequency_cm-1": 586, "symmetry": "T", "allowed_in": "Raman and infrared", "gruneisen_parameter": 0.46, "slope_cm-1_per_GPa": 7.2, "kinetic_energy_and_motion": "F 80%; stretches Li–F"}], "bulk_modulus_GPa": 37}, "ground_state": {"method": "r²SCAN", "program": "dft", "energy_above_hull_meV_per_atom": 0, "magnetic_order": "none"}, "notes_on_the_results": {"notes": ["Its harmonic spectrum, by frozen waves, has a mode of 17i cm⁻¹ at q = (1/3, 1/3, 0), so the crystal may distort at 0 K, and all of this is for the undistorted structure.", "The remaining notes are on the crystal's structure and ground state.", "Learned potentials relaxed some other structures of this formula and put them higher, and DFT didn't calculate them, so one may still be lower."]}, "run_times": {"this_property": ["r²SCAN relaxation in a fixed cell, 3 runs (24 atoms, 128 k-points): from 11 s (1 step) to 21 s (4 steps) on 16 vCPUs (AMD EPYC), summing to 47 s.", "r²SCAN DFPT Γ-point phonons with their ground state, 3 runs (24 atoms, 32 k-points): 32 to 75 s each on 16 vCPUs (Intel Xeon), summing to 2.9 min.", "Together these used 59 vCPU-minutes."]}}